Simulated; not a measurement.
{"formula": "Sr2CaWO6", "space_group": "P2_1/c", "property": "a calculation that gave no result", "of": "the paramagnet's gap, local moments and mass enhancement, from its d electrons' repulsion", "method": {"name": "DFT+DMFT, starting from the crystal as relaxed in r²SCAN", "program": "Quantum ESPRESSO 7.5", "settings": {"double_counting": "following", "kelvin": 600, "anion_u": true}, "in_general": "Dynamical mean-field theory solves open d shells' density–density repulsion by quantum Monte Carlo, without magnetic order, spin–orbit coupling or correlations between atoms. It starts from DFT, with a fixed U lowering anions' p levels. U is from linear response (±0.5 eV), and J 70% of the atom's. Gaps are mostly within 1 eV of measurement (Fe₂O₃'s is nearly doubled), γ within about threefold. Some Mott insulators stay metallic. Its bands are r²SCAN's, or PBEsol's if that loop fails, lets a d count run away or loses a high spin. In our tests its gaps on r²SCAN's and PBEsol's bands differed by up to about 0.8 eV, either way. On r²SCAN's its γ was lower in 9 of 10 metals, typically by 15%, and so further below measurement in 8. On r²SCAN's bands over a third of the high-spin oxides of Mn, Fe and Co didn't settle, and so got no values. On PBEsol's, the fluoride MnF₂'s gap is 2 to 4 eV too narrow. Quantum ESPRESSO gives the bands and U. TRIQS gives the orbitals and lattice sums, and w2dynamics the Monte Carlo, which TRIQS repeats. Our own scripts run the loop, fit the self-energy, and derive gaps, masses and γ."}, "notes": ["Its times may leave out other runs that it had begun."], "structure": {"cell": {"a": 5.759, "b": 5.876, "c": 10.026, "beta": 125.22}, "sites": [["Sr", "4e", 0.2391, 0.0426, 0.7485], ["Ca", "2a", 0, 0, 0], ["W", "2d", 0.5, 0, 0.5], ["O", "4e", 0.1918, 0.1874, 0.4602], ["O", "4e", 0.2691, 0.7325, 0.4524], ["O", "4e", 0.3557, 0.0271, 0.2733]], "relaxed_in": "r²SCAN", "starting_structure": "a measured one from the Crystallography Open Database"}, "notes_on_the_results": {"notes": ["In PBEsol without spin, the d shell of W has under 0.25 states in the nearest 1.5 eV of the filled bands or of the empty ones. That is this method's cut-off, so it finds no open shell to correlate."]}, "run_times": {"this_calculation": ["Quantum ESPRESSO, PBEsol ground state with its orbital projections (20 atoms): 63 s on 16 vCPUs (AMD EPYC)."]}}